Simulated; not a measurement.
{"formula": "Hf3Ru2", "space_group": "P4/mmm", "property": "plasma frequency and Fermi velocity", "method": {"name": "r²SCAN", "program": "The DFT code and BoltzTraP2 26.3.1", "known_error": "In our tests on 28 metals, its plasma frequencies missed the measured ones by 13% in the median and were mostly too high, most of all in the magnets Fe and FeSn, at 1.7 and 2.6 times the measured."}, "notes": ["BoltzTraP2 interpolated the bands from 1936 irreducible k-points. The sums over the Fermi surface are at 300 K, without spin–orbit coupling. The plasma frequency is Drude's, unscreened. All electrons are taken to have one mean free path λ, which isn't calculated. Correlations that make electrons heavier are left out."], "values": {"plasma_frequency_eV": 3.49, "rms_fermi_velocity_1e5_m_per_s": 4.08, "resistivity_times_mean_free_path_1e-16_ohm_m2": 19.3, "lowest_plasma_frequency_eV": 2.49, "highest_plasma_frequency_eV": 3.9, "resistivity_times_mean_free_path_along_best_axis_1e-16_ohm_m2": 15.5, "resistivity_times_mean_free_path_along_worst_axis_1e-16_ohm_m2": 37.6}, "structure": {"cell": {"a": 3.232, "c": 17.114}, "sites": [["Hf", "1a", 0, 0, 0], ["Hf", "1d", 0.5, 0.5, 0.5], ["Hf", "2g", 0, 0, 0.1892], ["Hf", "2g", 0, 0, 0.3776], ["Ru", "2h", 0.5, 0.5, 0.0943], ["Ru", "2h", 0.5, 0.5, 0.2827]], "relaxed_in": "r²SCAN", "starting_structure": "a calculated one from the Alexandria database"}, "ground_state": {"method": "r²SCAN", "program": "dft", "energy_above_hull_meV_per_atom": 24, "magnetic_order": "none"}, "notes_on_the_results": {"notes": ["The plasma frequency is 3.90 eV in the ab plane and 2.49 along c, with a root mean square of 3.49. On their own k-mesh, these sums have 0.50 states per eV and atom at the Fermi level.", "The resistivity times λ is 15.5 × 10⁻¹⁶ Ω m² in the ab plane and 37.6 along c, with a harmonic mean of 19.3."]}, "run_times": {"this_property": ["r²SCAN single point with band energies (10 atoms, 288 k-points, bands at 56 k-points): 19 s on 4 vCPUs (AMD EPYC).", "r²SCAN single point with band energies, 9 runs (10 atoms, 288 k-points): from 12 s (bands at 132 k-points) to 40 s (bands at 968 k-points) on 16 vCPUs (AMD EPYC), summing to 4.0 min.", "BoltzTraP2, band interpolation and Boltzmann transport, 5 runs (10 atoms): from 5 s (10 bands, 56 irreducible k-points) to 41 s (10 bands, 1,936 irreducible k-points) on 4 vCPUs (AMD EPYC), summing to 68 s.", "Together these used 69 vCPU-minutes."]}}